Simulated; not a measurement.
{"formula": "ScZrFeCu", "space_group": "F-43m", "property": "magnetic ordering temperature, exchange couplings and magnons", "method": {"name": "r²SCAN linear response, with a classical Monte Carlo", "program": "The DFT code and UppASD 6.0.2"}, "notes": ["The spins are turned slightly, with all the electrons free to relax, and the energy is mapped on E = −Σ J e·e over pairs of unit vectors, so a positive J favours parallel spins.", "The Curie–Weiss temperature is much rougher than an ordering temperature, and can have the wrong sign where couplings compete.", "A coupling's neighbours are the number of such pairs that an atom of its first site has, on average.", "The remaining notes are on the crystal's structure and ground state.", "r²SCAN puts the magnetic metals Cr, Fe and Co too low in energy beside many of their compounds, so one that has been made can seem unstable, most of all where that element is among its competing phases.", "r²SCAN can give a metal moments that are too large, or that the real one lacks, and can choose the wrong order."], "caution": "Some of these results are doubtful; see the notes after them.", "structure": {"cell": {"a": 6.428}, "sites": [["Sc", "4a", 0, 0, 0], ["Zr", "4b", 0.5, 0.5, 0.5], ["Fe", "4c", 0.25, 0.25, 0.25], ["Cu", "4d", 0.75, 0.75, 0.75]], "relaxed_in": "r²SCAN", "starting_structure": "a calculated one from the Alexandria database"}, "values": {"curie_temperature_K": 204, "mean_field_temperature_K": 239, "curie_weiss_temperature_K": 239, "model_keeps_the_order": true, "magnon_bandwidth_meV": 145, "mean_spins_by_hirshfeld_partitioning_μB": {"Fe": 1.61}, "chief_couplings": [{"pair": "Fe–Fe", "distance_Å": 4.55, "neighbours": 12, "J_meV": 1.53}, {"pair": "Fe–Fe", "distance_Å": 6.43, "neighbours": 6, "J_meV": 8.0}, {"pair": "Fe–Fe", "distance_Å": 9.09, "neighbours": 12, "J_meV": -1.23}, {"pair": "Fe–Fe", "distance_Å": 11.13, "neighbours": 8, "J_meV": -0.42}, {"pair": "Fe–Fe", "distance_Å": 12.03, "neighbours": 48, "J_meV": 0.36}, {"pair": "Fe–Fe", "distance_Å": 13.64, "neighbours": 12, "J_meV": 0.21}, {"pair": "Fe–Fe", "distance_Å": 13.64, "neighbours": 24, "J_meV": -0.14}]}, "ground_state": {"method": "r²SCAN", "program": "dft", "energy_above_hull_meV_per_atom": 143, "magnetic_order": "ferromagnetic"}, "notes_on_the_results": {"notes": ["In this calculation it is a metal. The moments on Sc (0.39 μB), Zr (0.58 μB) and Cu (0.14 μB) count as induced, and not as spins. Induced moments are by Hirshfeld's partitioning. The spins of Fe are given the atoms' own moments, by Hirshfeld's partitioning, since the DFT code's figure for the moment that turns with each is much smaller, or of the other sign. The magnons depend on that choice, and are rough.", "All of one atom's couplings add up to: Fe +61.8 meV. The model fades them out between 12 and 24 Å, and each sum is of the faded ones, though the chief couplings are given whole.", "In the model this order is stable against every small turn, so no spiral, canting or other order lies lower.", "Couplings that oppose this order cancel 32% of those that favour it. The Monte Carlo's figure is sensitive to errors in that share.", "The magnons are from linear spin-wave theory without anisotropy, and the stiffness D of ħω = Dq² is 1670 meV Å². That is an exchange stiffness A of 5.1 pJ/m. The stiffness is for the crystal's own net moment, which is 0.31 times the sum of the model's spins. With the two so far apart, neither stiffness is given as a value. The higher magnons would be broadened by the electrons' spin flips.", "The response is on a k-mesh of 1,331 points, with a smearing of 0.1 eV.", "A metal's distant couplings converge slowly. In our test on 142 metals of up to 16 atoms, by the force theorem, a k-mesh 1.5 times as fine, with the couplings faded out by 36 Å, changed the mean-field temperature by a median 1%. It changed those stiffnesses and magnon speeds that we would give as values by a median 3%, and one in ten by over 14%, and it reversed the order's stability against small turns in 9 of the metals."]}, "run_times": {"this_property": ["r²SCAN single point (4 atoms, 6×6×6 k-mesh, spin-polarised, light settings): 9 s on 4 vCPUs (Intel Xeon).", "r²SCAN single point with exchange couplings (4 atoms, 11×11×11 k-mesh, spin-polarised): 2.7 min on 16 vCPUs (Intel Xeon).", "UppASD, classical Heisenberg Monte Carlo temperature scan with the model's ground state and spin waves (1 spin and 443 couplings per cell, supercells of some thousands of spins): 12 min on 2 vCPUs (AMD EPYC).", "Together these used 67 vCPU-minutes."]}}